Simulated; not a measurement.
{"formula": "NbMn2P12", "space_group": "C2/c", "property": "effective masses", "method": {"name": "r²SCAN without spin–orbit coupling or phonons, as the bare bands' conductivity masses, averaged over each edge's carriers at 300 K", "program": "The DFT code and BoltzTraP2 26.3.1", "known_error": "We have no test on magnets or on bands as narrow as its holes', whose masses depend strongly on the functional, and whose real carriers often hop as small polarons."}, "notes": ["A carrier's mass is the harmonic mean over directions.", "The distance to the next band is the least at one k-point, among the states within 0.1 eV of the edge.", "The moments are held in their order, which a real crystal may have lost at 300 K. Another order, even of nearly the same energy, can halve or double a heavy mass.", "Coordinates of k are in the reciprocal axes of the conventional cell.", "The remaining notes are on the crystal's structure and ground state.", "r²SCAN can choose the wrong magnetic order, or give one to a crystal that really has none."], "caution": "Some of these results are doubtful; see the notes after them.", "values": {"electron_mass_mₑ": 1.3, "electron_masses_by_direction_mₑ": {"at 7° from c": 0.64, "along b": 1.9, "at 7° from the normal to the bc plane": 3.8}, "electron_density_of_states_mass_mₑ": 2.4, "effective_density_of_conduction_states_at_300_K_per_cm3": 9.2e+19, "conduction_bottom_at": "near k = (0, 0.39, 0)", "distance_to_the_next_conduction_band_of_its_spin_eV": 0.17, "hole_mass_mₑ": 3.8, "hole_masses_by_direction_mₑ": {"along b": 1.9, "at 26° from a": 4.8, "at 26° from the normal to the ab plane": 21}, "hole_density_of_states_mass_mₑ": 5.2, "effective_density_of_valence_states_at_300_K_per_cm3": 2.9e+20, "valence_top_at": "zone-boundary point k = (1, 0, 0)", "distance_to_the_next_valence_band_of_its_spin_eV": 0.0}, "structure": {"cell": {"a": 16.126, "b": 5.79, "c": 10.662, "beta": 115.74}, "sites": [["Nb", "4e", 0, 0.1965, 0.25], ["Mn", "8f", 0.1816, 0.3106, 0.0469], ["P", "8f", 0.0333, 0.4484, 0.9297], ["P", "8f", 0.0637, 0.1481, 0.6664], ["P", "8f", 0.1188, 0.0492, 0.5083], ["P", "8f", 0.1572, 0.3276, 0.2434], ["P", "8f", 0.1788, 0.3254, 0.8381], ["P", "8f", 0.2264, 0.3219, 0.5739]], "relaxed_in": "r²SCAN", "starting_structure": "a calculated one from the Materials Project"}, "ground_state": {"method": "r²SCAN", "program": "dft", "energy_above_hull_meV_per_atom": 0, "magnetic_order": "antiferromagnetic"}, "notes_on_the_results": {"notes": ["HSE06 puts the conduction bottom at zone-boundary point k = (0.5, 0.5, −0.5), so the electrons' masses may differ from these.", "HSE06 puts the valence top at zone-boundary point k = (1, 0, −0.5), so the holes' masses may differ from these.", "The gap of these bands, 0.25 eV, is well under HSE06's, 0.96, but HSE06 can overstate the gaps of such compounds, so either may be the nearer.", "The real crystal may be a metal, without these band edges.", "The remaining notes are on the crystal's structure and ground state.", "Calculated moments can open a gap as narrow as this crystal's in one that is really a metal, as r²SCAN's do in TaSe₂, though a real gap may also be wider."]}, "run_times": {"this_property": ["r²SCAN single point with band energies, 6 runs (30 atoms, 108 k-points, spin-polarised): from 53 s (bands at 1 k-point) to 4.5 min (bands at 320 k-points) on 16 vCPUs, summing to 15 min.", "BoltzTraP2, band interpolation and Boltzmann transport (30 atoms, 14 bands, 496 irreducible k-points): 5 s on 4 vCPUs (Intel Xeon).", "Together these used 3.9 vCPU-hours."]}}